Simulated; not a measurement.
{"formula": "Rb3IrF6", "space_group": "C2/m", "property": "effective masses", "method": {"name": "r²SCAN without spin–orbit coupling or phonons, as the bare bands' conductivity masses, averaged over each edge's carriers at 300 K", "program": "The DFT code and BoltzTraP2 26.3.1"}, "notes": ["A carrier's mass is the harmonic mean over directions.", "The distance to the next band is the least at one k-point, among the states within 0.1 eV of the edge.", "A density-of-states mass gives the effective density of states at 300 K, and can lie under the conductivity mass where a band isn't parabolic.", "Spin–orbit coupling on its heavy atoms can change the masses markedly.", "Values are capped at 50 mₑ. A heavier mass is only rough, and the interpolation's noise can make it far too light.", "Coordinates of k are in the reciprocal axes of the conventional cell.", "The remaining notes are on the crystal's structure and ground state.", "In our tests on compounds of Rh, Ir, Pd, Pt or Au with oxygen or a halogen, the gap in r²SCAN was typically 30 to 50% narrower than HSE06's, which may itself be too wide.", "With spin–orbit coupling a gap in r²SCAN is usually too narrow, so it needn't be nearer the real one than the gap without."], "caution": "Some of these results are doubtful; see the notes after them.", "structure": {"cell": {"a": 10.799, "b": 6.222, "c": 6.692, "beta": 122.85}, "sites": [["Rb", "2a", 0, 0, 0], ["Rb", "4i", 0.2358, 0, 0.7284], ["Ir", "2d", 0, 0.5, 0.5], ["F", "4i", 0.2945, 0, 0.2029], ["F", "8j", 0.0537, 0.2738, 0.3437]], "relaxed_in": "r²SCAN", "starting_structure": "a calculated one from the Open Quantum Materials Database"}, "values": {"electron_mass_mₑ": 4.5, "electron_masses_by_direction_mₑ": {"at 21° from the normal to the ab plane": 3.9, "along b": 4.6, "along [10−1]": 5.0}, "electron_density_of_states_mass_mₑ": 7.9, "effective_density_of_conduction_states_at_300_K_per_cm3": 5.5e+20, "conduction_bottom_at": "zone-boundary point k = (1, 0, 0)", "distance_to_the_next_conduction_band_eV": 0.01, "hole_mass_mₑ": "over 50", "hole_masses_by_direction_mₑ": {"along b": 44, "at 2° from a": "over 50", "at 2° from the normal to the ab plane": "over 50"}, "hole_density_of_states_mass_mₑ": 37, "effective_density_of_valence_states_at_300_K_per_cm3": 5.7e+21, "valence_top_at": "zone-boundary point k = (1, 0, −0.5)", "distance_to_the_next_valence_band_eV": 0.0}, "ground_state": {"method": "r²SCAN", "program": "dft", "energy_above_hull_meV_per_atom": 10, "magnetic_order": "none"}, "notes_on_the_results": {"notes": ["Holes, whose edge lies at the zone-boundary point k = (1, 0, −0.5): 43.9 mₑ along b, 76 at 2° from a and 99 at 2° from the normal to the ab plane, with a harmonic mean of 65. Their density-of-states mass, with all bands and valleys, is 37.3 mₑ. At the edge's own wavevector, the next band lies 0.06 eV lower. Among the states within 0.1 eV of the edge, that vertical distance falls to zero.", "HSE06 puts the conduction bottom at Γ, so the electrons' masses may differ from these.", "The remaining notes are on the crystal's structure and ground state.", "The crystal's relaxation began in space group P-1 with 10 atoms in the primitive cell, and ended within 0.03 Å of the higher symmetry of space group C2/m."], "on_the_method": {"known_error": "We have no test on bands as narrow as its electrons' and holes', whose masses depend strongly on the functional, and whose real carriers often hop as small polarons."}}, "run_times": {"this_property": ["r²SCAN single point with band energies, 4 runs (10 atoms, 48 k-points): from 9 s to 15 s (both of those: bands at 320 k-points) on 16 vCPUs (Intel Xeon), summing to 47 s.", "r²SCAN single point with band energies (10 atoms, 48 k-points, bands at 54 k-points): 15 s on 4 vCPUs (Intel Xeon).", "BoltzTraP2, band interpolation and Boltzmann transport (10 atoms, 6 bands, 461 irreducible k-points): 8 s on 4 vCPUs (AMD EPYC).", "Together these used 14 vCPU-minutes."]}}